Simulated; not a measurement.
{"formula": "Bi2GeO5", "space_group": "Cmc2_1", "property": "surface energy and band edges", "of": {"face": "(1 1 0)", "termination": "Bi, with O at 0.11 Å and O at 0.95 Å beneath it as cut"}, "method": {"name": "r²SCAN on a slab, with HSE06 for the band edges that are marked so", "program": "dft", "known_error": "In our tests on ten faces, ionisation energies were on average 0.4 eV off in HSE06 and 0.8 in r²SCAN, and up to 1.1 and 1.7 too low (MgO), and seven faces' affinities 0.3 and 0.4 eV off on average, and up to 0.9 and 1.2; the surface energy is untested."}, "notes": ["The cut breaks 17.8 Bi–O (2.17 to 2.48 Å) bonds per nm², for the two new faces together.", "The slab is bare and stoichiometric. A learned potential (PET-OMat) chose its cut and starting positions, from which r²SCAN relaxed it, with its middle held. A reconstruction may have been missed.", "The remaining notes are on the crystal's structure and ground state.", "With spin–orbit coupling a gap in r²SCAN is usually too narrow, so it needn't be nearer the real one than the gap without."], "caution": "Some of these results are doubtful; see the notes after them.", "values": {"surface_energy_J_per_m2": 0.74, "ionisation_energy_eV": 5.18, "electron_affinity_eV": 2.18, "ionisation_energy_hse06_eV": 5.64, "electron_affinity_hse06_eV": 1.88, "gap_at_face_eV": 3.01, "tensile_surface_stress_averaged_over_directions_N_per_m": -0.5, "outer_atoms_move_out_from_slab_middle_A": {"Bi": 0.12}}, "structure": {"cell": {"a": 15.722, "b": 5.52, "c": 5.402}, "sites": [["Bi", "8b", 0.1684, 0.2194, 0], ["Ge", "4a", 0, 0.3138, 0.4577], ["O", "4a", 0, 0.4164, 0.7717], ["O", "8b", 0.0959, 0.1682, 0.4064], ["O", "8b", 0.2481, 0.0147, 0.7235]], "relaxed_in": "r²SCAN", "starting_structure": "a calculated one from the Materials Project", "slab": {"atoms": 48, "thickness_A": 15.6, "surface_cell": {"a": 5.4, "b": 8.33, "gamma": 90.0}}}, "ground_state": {"method": "r²SCAN", "program": "dft", "energy_above_hull_meV_per_atom": 8, "magnetic_order": "none"}, "notes_on_the_results": {"notes": ["The surface energy isn't converged with thickness: a thinner slab gives 0.86 J/m².", "The gap at the face isn't converged with thickness: a thinner slab's is at most 2.68 eV.", "The surface stress isn't converged with thickness: a thinner slab gives 0.5 N/m.", "The values leave out spin–orbit coupling, which takes the crystal's gap from 3.01 to 2.74 eV, and can move both band edges.", "Another cut of this face gives 0.93 J/m².", "The remaining notes are on the crystal's structure and ground state.", "Learned potentials relaxed some other structures of this formula and put them higher, and DFT didn't calculate them, so one may still be lower.", "Without spin–orbit coupling, a wide gap in r²SCAN of an oxide of Bi is typically within about 10% of the measured edge of absorption."]}, "run_times": {"this_property": ["The learned potential PET-OMat, first guess at the structure, which DFT may not use (16 atoms): 9 s on 4 vCPUs (AMD EPYC).", "The learned potential PET-OMat, screening and relaxations of candidate slabs, 4 runs (at most 128 atoms): from 81 s (1 face) to 7.1 min (13 faces) on 16 vCPUs, summing to 13 min.", "r²SCAN relaxation in a fixed cell, 6 runs (6 k-points, cell with vacuum): from 53 s (32 atoms, 8 steps) to 14 min (48 atoms, 13 steps) on 16 vCPUs (AMD EPYC), summing to 27 min.", "r²SCAN single point, 12 runs: from 16 s (32 atoms, 36 k-points) to 18 min (96 atoms, 49 k-points, cell with vacuum) on 16 vCPUs, summing to 30 min.", "r²SCAN single point, 7 runs: from 9 s (16 atoms, 80 k-points) to 53 s (32 atoms, 6 k-points, cell with vacuum) on 4 vCPUs (AMD EPYC), summing to 3.4 min.", "r²SCAN single point with band energies, 3 runs (cell with vacuum): from 86 s (48 atoms, 12 k-points, bands at 22 k-points) to 6.5 min (80 atoms, 8 k-points, bands at 18 k-points) on 16 vCPUs (AMD EPYC), summing to 9.5 min.", "r²SCAN single point with band energies, 2 runs (16 atoms, bands at 1 k-point): 17 s (24 k-points) and 20 s (36 k-points) on 4 vCPUs (Intel Xeon).", "HSE06 single point, 4 runs: from 34 s (16 atoms, 24 k-points) to 29 min (48 atoms, 6 k-points, cell with vacuum) on 16 vCPUs (AMD EPYC), summing to 37 min.", "Together these used 32 vCPU-hours.", "These runs were for 5 cuts of its faces together."]}}